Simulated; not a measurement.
{"formula": "C4H12CaO10", "space_group": "P-1", "property": "Bader charges", "method": {"name": "r²SCAN+rVV10, with Bader's analysis of the density", "program": "our DFT code", "known_error": "In our tests on over 100 crystals, our DFT code's and VASP's mean charges of an element differed by 0.01 e in the median, and by about 0.3 e at most, in perchlorates, where our DFT code's match a calculation with all the electrons."}, "notes": ["Sites are numbered by element in the order of the structure's list, and are given only where an element's atoms differ by 0.05 e or more.", "A Bader charge is not an oxidation state: in a salt it's usually smaller, and in an alloy it also counts how the atoms share the space.", "Our own script averages the atoms' charges, and gives any maximum of the density on a bond between two like atoms of a non-metal or metalloid to those atoms.", "The remaining notes are on the crystal's structure and ground state.", "The gap in r²SCAN+rVV10 is typically 20 to 30% too narrow, by our tests."], "structure": {"cell": {"a": 6.097, "b": 8.205, "c": 10.229, "alpha": 94.67, "beta": 105.09, "gamma": 108.43}, "sites": [["Ca", "2i", 0.1491, 0.3026, 0.2263], ["H", "2i", 0.0217, 0.2542, 0.7937], ["H", "2i", 0.1827, 0.5112, 0.9313], ["H", "2i", 0.1804, 0.9419, 0.045], ["H", "2i", 0.2122, 0.8629, 0.6338], ["H", "2i", 0.2542, 0.7834, 0.0328], ["H", "2i", 0.2306, 0.0195, 0.4097], ["H", "2i", 0.2825, 1.008, 0.7668], ["H", "2i", 0.2636, 0.2613, 0.6283], ["H", "2i", 0.3315, 0.5265, 0.5684], ["H", "2i", 0.3881, 0.1937, 0.0352], ["H", "2i", 0.4726, 0.1715, 0.4435], ["H", "2i", 0.5122, 0.1589, 0.178], ["C", "2i", 0.0778, 0.369, 0.746], ["C", "2i", 0.1222, 0.6522, 0.3856], ["C", "2i", 0.3108, 0.3745, 0.7087], ["C", "2i", 0.488, 0.3566, 0.837], ["O", "2i", 0.1113, 0.8168, 0.004], ["O", "2i", 0.1185, 0.5232, 0.8348], ["O", "2i", 0.1834, 0.5222, 0.4091], ["O", "2i", 0.2168, 0.8818, 0.7303], ["O", "2i", 0.2129, 0.7997, 0.4636], ["O", "2i", 0.2978, 0.1417, 0.4013], ["O", "2i", 0.3272, 0.5137, 0.1003], ["O", "2i", 0.3541, 0.152, 0.1175], ["O", "2i", 0.416, 0.5319, 0.6668], ["O", "2i", 0.4336, 0.2099, 0.8752]], "relaxed_in": "r²SCAN+rVV10", "starting_structure": "a measured one from the Crystallography Open Database"}, "values": {"mean_charges_e": {"Ca": 1.68, "H": 0.54, "C": 1.13, "O": -1.26}, "charges_of_unlike_sites_e": {"H1": 0.08, "H2": 0.64, "H3": 0.63, "H4": 0.64, "H5": 0.61, "H6": 0.62, "H7": 0.64, "H8": 0.07, "H9": 0.64, "H10": 0.64, "H11": 0.62, "H12": 0.64, "C1": 0.53, "C2": 1.72, "C3": 0.53, "C4": 1.72, "O1": -1.27, "O2": -1.21, "O3": -1.28, "O4": -1.28, "O5": -1.3, "O6": -1.26, "O7": -1.28, "O8": -1.27, "O9": -1.22, "O10": -1.29}, "mean_basin_volumes_Å3": {"Ca": 11.6, "H": 2.5, "C": 5.5, "O": 16.4}}, "ground_state": {"method": "r²SCAN+rVV10", "program": "our DFT code", "energy_above_hull_meV_per_atom": 71, "magnetic_order": "none"}, "notes_on_the_results": {"notes": ["The remaining notes are on the crystal's structure and ground state.", "Its volume ends 5% smaller than in the measured structure from which it began. The calculation leaves out thermal and zero-point expansion."]}, "run_times": {"this_property": ["Our DFT code, r²SCAN+rVV10 single point with Bader charges (54 atoms, 90 k-points): 36 s on 16 vCPUs (AMD EPYC)."]}}